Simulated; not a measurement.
{"formula": "C15H11NO3S", "space_group": "P-1", "property": "refractive index and optical absorption", "method": {"name": "r²SCAN+rVV10 by independent particles, moved to HSE06's gap, without excitons, local fields, phonons or spin–orbit coupling", "program": "dft", "known_error": "In our tests on three crystals of molecules or rare-gas atoms the refractive index was 6 to 9% too high, partly because their relaxed cells are denser than the measured ones."}, "notes": ["Local fields, which are strong in a molecule or a molecular ion, would lower the index most along its bonds, and can halve the birefringence, though they hardly changed a carbonate's.", "The onsets rest on HSE06's gap, which is too narrow in such crystals, and leave out excitons, which lower a real edge and so take back much of that error, or reverse it. In our two tests, that gap lay 0.3 and 0.4 eV above the measured edge of absorption.", "Coordinates of k are in the reciprocal axes of the conventional cell.", "The remaining notes are on the crystal's structure and ground state.", "In a crystal of molecules, the gap in r²SCAN+rVV10 was typically 35 to 45% narrower than by G₀W₀ in our tests."], "values": {"refractive_index_at_long_wavelengths": 1.81, "electronic_permittivity": 3.28, "refractive_index_at_589_nm": 1.87, "refractive_index_at_589_nm_by_polarisation": {"at 51° from a": 1.71, "at 25° from b": 1.93, "at 26° from c": 1.97}, "birefringence_at_long_wavelengths": 0.233, "birefringence_at_589_nm": 0.259, "abbe_number": 18, "onset_of_direct_absorption_at_1_per_μm_eV": 3.26, "onset_above_band_gap_eV": 0.21, "onset_of_direct_absorption_at_10_per_μm_eV": 4.33, "direct_absorption_at_589_nm_per_μm": 0, "efficiency_of_an_ideal_solar_cell_0.5_μm_thick_by_direct_absorption_percent": 1.4}, "structure": {"cell": {"a": 8.133, "b": 8.409, "c": 11.144, "alpha": 107.06, "beta": 92.95, "gamma": 116.02}, "sites": [["C", "2i", 0.0229, 0.202, 0.3463], ["C", "2i", 0.0708, 0.2362, 0.4772], ["C", "2i", 0.1117, 0.3199, 0.8509], ["C", "2i", 0.1238, 0.4942, 0.8605], ["C", "2i", 0.1434, 0.1789, 0.2672], ["C", "2i", 0.1986, 0.7312, 0.4818], ["C", "2i", 0.2017, 0.2992, 0.9509], ["C", "2i", 0.2272, 0.644, 0.9731], ["C", "2i", 0.2338, 0.2385, 0.5267], ["C", "2i", 0.2661, 0.8425, 0.0106], ["C", "2i", 0.3069, 0.4523, 0.0641], ["C", "2i", 0.3077, 0.1837, 0.3164], ["C", "2i", 0.3169, 0.6237, 0.0731], ["C", "2i", 0.35, 0.2111, 0.4466], ["C", "2i", 0.415, 0.8083, 0.1789], ["H", "2i", 0.0319, 0.199, 0.7639], ["H", "2i", 0.0567, 0.5114, 0.7823], ["H", "2i", 0.1055, 0.8063, 0.6948], ["H", "2i", 0.1075, 0.1552, 0.1662], ["H", "2i", 0.17, 0.6251, 0.527], ["H", "2i", 0.1921, 0.163, 0.9404], ["H", "2i", 0.2548, 0.6966, 0.3971], ["H", "2i", 0.2984, 0.8706, 0.5503], ["H", "2i", 0.2669, 0.2604, 0.6276], ["H", "2i", 0.3795, 0.4373, 0.1409], ["H", "2i", 0.4742, 0.2103, 0.4851], ["O", "2i", 0.0303, 0.7293, 0.4363], ["O", "2i", 0.2179, 0.9175, 0.9491], ["O", "2i", 0.4922, 0.1505, 0.7178], ["N", "2i", 0.3772, 0.9342, 0.1363], ["S", "2i", 0.4703, 0.1704, 0.2202]], "relaxed_in": "r²SCAN+rVV10", "starting_structure": "a measured one from the Crystallography Open Database"}, "ground_state": {"method": "r²SCAN+rVV10", "program": "dft", "energy_above_hull_meV_per_atom": 243, "magnetic_order": "none"}, "notes_on_the_results": {"notes": ["Every transition is moved up by 0.82 eV, which makes the least direct gap 3.14 eV, as in HSE06. The band gap in HSE06 is 3.05 eV, and without phonons nothing is absorbed between the two.", "The transition across r²SCAN+rVV10's least direct gap, at the zone-boundary point k = (0, 0.5, −0.5), is forbidden or nearly so: its Kane energy 2|p|²/m is under 0.01 eV. The first transition at that point whose mean Kane energy is 1 eV or more lies 1.41 eV higher.", "Some polarisation reaches 1 per μm at 3.23 eV, and each has done so by 4.12 eV. But they don't all reach it at once until 4.29 eV.", "Up to 10 eV, the mean ε₂, smoothed by 0.1 eV, has peaks of 5.1 at 5.4 eV, 2.5 at 6.3 eV and 1.8 at 7.8 eV.", "Sunlight (AM1.5G) offers 1.6 mA/cm² above the band gap of 3.05 eV, of which a film 500 nm thick on a mirror, with no reflection at its front, absorbs 0.6 by direct transitions. With only the radiative loss of a perfect absorber with that gap, a film's efficiency would be 1.4%.", "The remaining notes are on the crystal's structure and ground state.", "Its volume ends 6% smaller than in the measured structure from which it began. The calculation leaves out thermal and zero-point expansion."]}, "run_times": {"this_property": ["HSE06 single point with band energies (62 atoms, 18 k-points, bands at 6 k-points): 24 s on 32 vCPUs (AMD EPYC).", "r²SCAN+rVV10 single point with independent-particle optics (62 atoms, 32 k-points, 253 bands, k·p interpolation between the k-points): 1.8 min on 16 vCPUs (Intel Xeon).", "r²SCAN+rVV10 single point with independent-particle optics (62 atoms, 32 k-points, 1 k-point for the optics, 81 empty bands): 79 s on 16 vCPUs (Intel Xeon).", "Together these used 62 vCPU-minutes."]}}